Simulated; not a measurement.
{"property": "binding energies and charge levels of a defect pair", "host": "litharge-type SnO", "formula": "SnO", "space_group": "P4/nmm", "defect": "Na on a site of Sn next to an interstitial H", "symbol": "Na_Sn–H_i", "method": "The defects' values and the gaps are calculated by DFT, and not measured. The main ones are the hybrid HSE06's, with r²SCAN's beside them where those were obtained. The program is the DFT code, a plane-wave PAW code, at 420 eV, with one mean-value k-point in each supercell. In every functional the cell is held at r²SCAN's lattice, and the host's sites and the distances between them are r²SCAN's. At each charge r²SCAN relaxed many starts in the small cell (sites, bonds made or broken, spins and random moves), and the best of those in the main cell. HSE06 then relaxed the best few at the charges that might be stable, with further starts where a carrier might settle on one atom. Charged cells have Kumagai and Oba's correction (Phys. Rev. B 89, 195205), by our own code, with the static permittivity. Band edges are the perfect crystal's in the same functional, a hybrid's from a coarse mesh plus r²SCAN's change to a fine one, and they aren't shifted to the measured gap. As a check of the size, r²SCAN's lowest structures were relaxed again in the large cell. There is no spin–orbit coupling, dispersion term or vibrational energy. Each run's spin is collinear and fixed. Open shells with no net spin were tried only on dangling bonds in a covalent crystal, or where some moments had turned over by themselves. Holes on separate anions were mostly tried only with parallel spins, so their net spin is undecided.", "known_error": "Against 60 measured levels of pairs, most of them in Si and none a deep one in an oxide, this method's HSE06 missed by 0.09 eV on average and by at most 0.42, so close levels or spins may be in the wrong order, and 14 of the 60 came out metastable or at or beyond a band's edge. Against 18 measured binding energies HSE06 missed by 0.21 eV on average and by at most 0.74, nearly always binding too strongly. Other functionals' values weren't checked against measurements. Levels in wide-gap oxides and nitrides are probably less sure, since they move with the share of exact exchange. The large cell moved about 95% of r²SCAN's levels and bindings by 0.09 eV or less, though it tends to move a layered host's further. Searching 61 defects again, with three times the random moves, found a lower state in HSE06 for 5 of them, by 0.2 to 0.5 eV, and at 7 of 183 stable charges.", "definitions": "The two parts are nearest neighbours of their kinds of site, and an interstitial lies beside its partner or on an atom beside it. A binding energy is the separate parts' energy less the pair's, so it's positive where they attract. At a fixed charge the parts share it in the cheapest way that their counted states allow, which may leave a hole (h⁺) or an electron (e⁻) to the crystal. At a given Fermi level each has its own stable charge, and electrons come and go at that level. A neutral defect is the lowest of its neutral state and its charged ones with their carriers given to the crystal, at the band's edge or self-trapped. Each charge has the lowest sites, shape and spin that were found for it, so a level may join states on unlike sites. Levels are thermodynamic. Stable charges, structures and unlabelled values are HSE06's. A level at or just beyond an edge is of a localised state, and may lie inside the real gap, above all where HSE06's is too narrow. Another functional's values are for the same charges, from its own valence band, and may lie outside its own gap. They're left out where no such state was obtained in it, or its lowest isn't counted. A state isn't counted if a carrier has over 30% of its weight spread on the far half of the atoms, so shallow, hydrogen-like levels are missing, and such a donor or acceptor shows as charged across the gap. Nor is one in which the host breaks down at an extreme charge, by joining its anions with more holes than the parts bring or by further atoms leaving their sites, though most that have a milder charge's shape do count, as do most pairs with v_O at +2. Such states weren't searched in full. A state's energy is its cell's less the perfect cell's, with its electrons exchanged at the valence band's top and no reservoir for its atoms. Its nearest atoms are in Å from its middle. An atom's moment is the spin in its share of the cell, which can be a neighbour's dangling bond's. A small v is a vacancy.", "notes_with_values_in_HSE06_unless_they_name_another_method": [], "band_gap_eV": {"HSE06": 0.61, "r2SCAN": 0.37}, "binding_energies": {"at_fixed_charge": [{"reaction": "Na_Sn(-1) + H_i(+1) → Na_Sn–H_i(0)", "binding_eV": {"HSE06": 0.57, "r2SCAN": 0.54, "r2SCAN_in_the_large_cell": 0.49}}], "by_fermi_level_in_HSE06": [{"fermi_level": "the valence band's top", "reaction": "Na_Sn(-1) + H_i(+1) → Na_Sn–H_i(0)", "binding_eV": {"HSE06": 0.57}}, {"fermi_level": "mid-gap", "reaction": "Na_Sn(-1) + H_i(+1) → Na_Sn–H_i(0)", "binding_eV": {"HSE06": 0.57}}, {"fermi_level": "the conduction band's bottom", "reaction": "Na_Sn(-1) + H_i(+1) → Na_Sn–H_i(0)", "binding_eV": {"HSE06": 0.57}}], "between_neutral_defects_in_HSE06": {"binding_eV": {"HSE06": 1.19}, "with_their_carriers_in_the_crystal": ["Na_Sn(-1)", "H_i(+1)"]}}, "stable_charges_in_HSE06": [0], "charge_transition_levels": [], "levels_at_or_just_beyond_an_edge_in_HSE06": [{"transition": "(0/-2)", "above_valence_band_eV": {"HSE06": 0.63, "r2SCAN": 0.36, "r2SCAN_in_the_large_cell": 0.32}, "below_conduction_band_in_HSE06_eV": -0.01}], "parts_alone": {"Na_Sn": {"stable_charges_in_HSE06": [-1], "charge_transition_levels": []}, "H_i": {"stable_charges_in_HSE06": [1], "charge_transition_levels": [], "levels_at_or_just_beyond_an_edge_in_HSE06": [{"transition": "(+1/-1)", "above_valence_band_eV": {"HSE06": 0.71, "r2SCAN": 0.43, "r2SCAN_in_the_large_cell": 0.43}, "below_conduction_band_in_HSE06_eV": -0.1}]}}, "states": [{"method": "HSE06", "charge": 0, "stable_for_fermi_levels_eV": [0.0, 0.61], "net_spin_μB": 0, "structure": "One Na lies 0.33 Å from a 4-fold site of Sn, with 4 O at 2.23 to 2.46 Å and 1 H at 2.34 Å. One H lies between the sites, with 1 O at 0.98 Å. Those two atoms are 2.34 Å apart. Of the host's other atoms, these have drawn apart: Sn–O from 2.22 to 3.13 Å.", "energy_eV": {"HSE06": 4525.049}, "of_which_Kumagai_Oba_correction_eV": 0, "nearest_atoms": ["Na 1.01 -0.57 0.20", "H -1.01 0.57 -0.20", "O -1.16 -0.01 0.57", "O 2.85 -0.54 1.45", "O 0.69 -2.53 1.35", "O 0.88 1.58 1.37", "Sn -3.30 -0.47 0.03", "Sn -1.08 1.38 2.27", "Sn -1.16 1.42 -2.65", "O -3.30 1.36 1.24", "O -1.26 3.21 1.21"], "next_state_found": {"method": "HSE06", "higher_by_eV": {"HSE06": 0.08}, "net_spin_μB": 0, "structure": "One Na lies 0.49 Å from a 4-fold site of Sn, with 1 H at 2.09 Å and 4 O at 2.25 to 2.67 Å. One H lies between the sites, with 1 O at 0.98 Å. Those two atoms are 2.09 Å apart. Of the host's other atoms, these have drawn apart: Sn–O from 2.22 to 2.92 Å."}}, {"method": "HSE06", "charge": -2, "stable_for_fermi_levels_eV": null, "net_spin_μB": 0, "structure": "One H lies between the sites, with 1 Sn at 1.92 Å and 1 Na at 2.08 Å. One Na lies on a 4-fold site of Sn, with 1 H at 2.08 Å and 4 O at 2.28 to 2.33 Å. Those two atoms are 2.08 Å apart.", "energy_eV": {"HSE06": 4526.3}, "of_which_Kumagai_Oba_correction_eV": 0.541}], "search": {"charges_tried": [-4, -3, -2, -1, 0, 1], "r2SCAN_relaxations_in_the_small_cell": 302, "r2SCAN_relaxations_in_the_main_cell": 11, "HSE06_relaxations": 5}, "host_crystal": {"lattice": "relaxed in r²SCAN", "primitive_cell_Å": ["3.8076 0.0000 0.0000", "0.0000 3.8076 0.0000", "0.0000 0.0000 4.9395"], "atoms_Å": ["Sn 0.9519 0.9519 1.1471", "Sn 2.8557 2.8557 3.7924", "O 2.8557 0.9519 0.0000", "O 0.9519 2.8557 0.0000"], "static_permittivity_in_r2SCAN_xx_yy_zz": [20.8, 20.8, 11.6], "supercells": {"small": {"atoms": 72, "nearest_image_Å": 11.3}, "main": {"atoms": 120, "nearest_image_Å": 13, "matrix": [[-1, -2, 2], [2, 1, 2], [-2, 3, 0]], "k_point": [0.23, -0.23, -0.25]}, "large": {"atoms": 240, "nearest_image_Å": 17}}}, "run_times": ["search of many r²SCAN relaxations, four at a time, in the small cell, 9 runs (72 to 73 atoms): 1,126 to 2,086 s each on 16 vCPUs (AMD EPYC, Intel Xeon).", "r²SCAN relaxation, in the main cell, 12 runs: 53 to 217 s each on 8 vCPUs (AMD EPYC).", "HSE06 band edges, in the primitive cell (4 atoms): 7 s on 32 vCPUs (AMD EPYC).", "r²SCAN band edges, in the primitive cell, 2 runs (4 atoms): 6 to 8 s each on 32 vCPUs (AMD EPYC).", "HSE06 relaxation, in the main cell, 6 runs: 6 to 9 s each on one H100.", "r²SCAN relaxation, in the large cell, 3 runs: 5 to 7 s each on one H100."]}